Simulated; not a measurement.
{"formula": "CoPt2Zn8", "space_group": "Immm", "property": "electric field gradients and quadrupole couplings", "method": {"name": "r²SCAN", "program": "dft", "known_error": "These runs use the DFT code's usual PAW data, as the ground state did."}, "notes": ["The gradients are for atoms at rest. Vzz is the tensor's principal value of largest size. A coupling is the size of eQVzz/h, for the isotope's tabulated quadrupole moment Q (Stone, IAEA, INDC(NDS)-0833, 2021). A site's number counts its element's sites in the structure's order.", "Spin–orbit coupling is left out, which can move the gradients at and beside Pt. In our tests it moved some heavy elements' by next to nothing, and Bi's in Bi₂Se₃ by over half.", "We haven't compared a gradient at Pt with measurement, so the known error doesn't cover it.", "The gradients are those of the magnetic state, whose order, uneven filling of the orbitals or slight distortion can give a site a gradient or an asymmetry that the structure's symmetry forbids. Where it makes a site's atoms differ, the largest is given. An NQR line leaves out the hyperfine field of that order, which would split it.", "The remaining notes are on the crystal's structure and ground state.", "r²SCAN puts the magnetic metals Cr, Fe and Co too low in energy beside many of their compounds, so one that has been made can seem unstable, most of all where that element is among its competing phases.", "r²SCAN can give a metal moments that are too large, or that the real one lacks, and can choose the wrong order."], "caution": "Some of these results are doubtful; see the notes after them.", "values": {"sites": {"Co": {"Vzz_1e21_V_per_m2": -1.68, "asymmetry": 0.23, "isotope": "59Co", "quadrupole_coupling_size_MHz": 17.1, "highest_NQR_line_MHz": 3.65}, "Pt": {"Vzz_1e21_V_per_m2": 16.4, "asymmetry": 0.7, "Vzz_axis": "along b"}, "Zn1": {"Vzz_1e21_V_per_m2": -3.18, "asymmetry": 0.38, "isotope": "67Zn", "quadrupole_coupling_size_MHz": 9.39, "highest_NQR_line_MHz": 2.74}, "Zn2": {"Vzz_1e21_V_per_m2": 6.74, "asymmetry": 0.48, "isotope": "67Zn", "quadrupole_coupling_size_MHz": 19.9, "highest_NQR_line_MHz": 5.73}, "Zn3": {"Vzz_1e21_V_per_m2": 3.11, "asymmetry": 0.63, "isotope": "67Zn", "quadrupole_coupling_size_MHz": 9.17, "highest_NQR_line_MHz": 2.58}}}, "structure": {"cell": {"a": 4.144, "b": 6.806, "c": 10.967}, "sites": [["Co", "2a", 0, 0, 0], ["Pt", "4i", 0, 0, 0.288], ["Zn", "4h", 0, 0.19, 0.5], ["Zn", "4j", 0.5, 0, 0.1386], ["Zn", "8l", 0, 0.295, 0.1403]], "relaxed_in": "r²SCAN", "starting_structure": "a calculated one from the Alexandria database"}, "ground_state": {"method": "r²SCAN", "program": "dft", "energy_above_hull_meV_per_atom": 42, "magnetic_order": "antiferromagnetic"}, "notes_on_the_results": {"notes": ["By Löwdin's projections in the DFT code, Pt's d orbitals hold 9.40 electrons, and dxy + dx²−y² − (dxz + dyz)/2 − dz² is −0.05, with z along the axis of Vzz. These counts move charge from anions to cations, so they compare only between sites with like neighbours, and to about 0.03 electron. A positive imbalance makes Vzz more positive, but uneven p orbitals, which aren't counted, often outweigh it.", "The gradient at Pt is what is left of large parts that cancel.", "At Co, Zn1, Zn2 and Zn3, a coarser mesh of k-points may change the gradient by up to a quarter, or by 0.04 × 10²¹ V/m² where it is small."]}, "run_times": {"this_property": ["r²SCAN single point with electric field gradients (22 atoms, 640 k-points, spin-polarised): 2.5 min on 16 vCPUs (Intel Xeon).", "r²SCAN single point with electric field gradients on a coarser k-mesh as a check (22 atoms, 288 k-points, spin-polarised): 65 s on 16 vCPUs (Intel Xeon).", "r²SCAN single point (22 atoms, 320 k-points, spin-polarised): 2.4 min on 16 vCPUs (AMD EPYC).", "Together these used 95 vCPU-minutes."]}}